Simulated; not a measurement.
{"formula": "C18H17FO2S", "space_group": "P-1", "property": "orbital make-up of the electronic states", "method": {"name": "r²SCAN+rVV10, with Löwdin's projections of the states", "program": "our DFT code", "known_error": "In our tests on 61 crystals, our DFT code and VASP agreed within 0.05 eV on a centre and 1 point on a share nine times in ten, but another choice of orbitals often changes a share by 10 to 60% of itself, and typically moves a centre by 0.1 eV, or by 0.3 for an early metal's d and 0.7 for a metal's p."}, "notes": ["Our DFT code projects the states on free atoms' orbitals, made orthogonal by Löwdin's method, and our own script averages over energy, so counts and shares are approximate.", "A shell's centre is the mean energy of the middle 80% of its filled states, over all its element's atoms, and its marks are the means around their 10% and 90% points. Its count includes its share of the bonds, so a formally empty shell has one too.", "Energies are from the valence-band top, and states are counted down to −12 eV. A shell may have gaps between its marks, so its centre is a mean and needn't be a level. Weight in a distant band can pull a mark far out, and the centre too.", "The shares of the highest filled and the lowest empty state are means over any states that are degenerate with them. Those within 0.3 eV can differ, since a flatter band nearby can outweigh that state.", "The rest of the states lies in shells that aren't named, such as most elements' outer s, or in no orbital, as between the atoms.", "The remaining notes are on the crystal's structure and ground state.", "In a crystal of molecules, the gap in r²SCAN+rVV10 was typically 35 to 45% narrower than by G₀W₀ in our tests."], "caution": "Some of these results are doubtful; see the notes after them.", "values": {"filled_shells": {"C 2p": {"electrons_per_atom": 2.8, "centre_eV": -4.82, "lower_mark_eV": -9.1, "upper_mark_eV": -1.1}, "H 1s": {"electrons_per_atom": 0.7, "centre_eV": -5.36, "lower_mark_eV": -10.1, "upper_mark_eV": -3.0}, "O 2p": {"electrons_per_atom": 4.5, "centre_eV": -4.29, "lower_mark_eV": -8.6, "upper_mark_eV": -0.9}, "S 3p": {"electrons_per_atom": 2.8, "centre_eV": -5.17, "lower_mark_eV": -8.8, "upper_mark_eV": -0.8}, "F 2p": {"electrons_per_atom": 5.3, "centre_eV": -6.11, "lower_mark_eV": -9.5, "upper_mark_eV": -3.3}}, "shares_within_0.3_eV_of_the_valence_band_top_percent": {"C 2p": 85, "H 1s": 7, "O 2p": 5, "S 3p": 1, "the rest": 1}, "shares_within_0.3_eV_of_the_conduction_band_bottom_percent": {"C 2p": 80, "S 3p": 3, "H 1s": 3, "O 2p": 2, "F 2p": 1, "the rest": 10}, "shares_of_the_highest_filled_state_percent": {"C 2p": 85, "H 1s": 7, "O 2p": 5, "S 3p": 1, "the rest": 2}, "shares_of_the_lowest_empty_state_percent": {"C 2p": 84, "H 1s": 3, "O 2p": 2, "S 3p": 2, "the rest": 9}}, "structure": {"cell": {"a": 8.114, "b": 9.013, "c": 10.839, "alpha": 93.39, "beta": 106.18, "gamma": 104.96}, "sites": [["C", "2i", 0.0221, 0.1149, 0.1445], ["C", "2i", 0.0029, 0.9997, 0.7771], ["C", "2i", 0.1165, 0.8269, 0.9194], ["C", "2i", 0.1712, 0.0518, 0.7623], ["C", "2i", 0.2645, 0.3104, 0.4435], ["C", "2i", 0.2444, 0.581, 0.6003], ["C", "2i", 0.2747, 0.3783, 0.1537], ["C", "2i", 0.2696, 0.4617, 0.3919], ["C", "2i", 0.2753, 0.4348, 0.9196], ["C", "2i", 0.2669, 0.5924, 0.4678], ["C", "2i", 0.2811, 0.4786, 0.2663], ["C", "2i", 0.2879, 0.4684, 0.0575], ["C", "2i", 0.2873, 0.7386, 0.4232], ["C", "2i", 0.2835, 0.8831, 0.9022], ["C", "2i", 0.3002, 0.6247, 0.226], ["C", "2i", 0.2899, 0.877, 0.5084], ["C", "2i", 0.3073, 0.7564, 0.3009], ["C", "2i", 0.3129, 0.9972, 0.8234], ["H", "2i", 0.1053, 0.9556, 0.2726], ["H", "2i", 0.0942, 0.7379, 0.9807], ["H", "2i", 0.1301, 0.2486, 0.4452], ["H", "2i", 0.1387, 0.4189, 0.8564], ["H", "2i", 0.1591, 0.8647, 0.5232], ["H", "2i", 0.1366, 0.6284, 0.6102], ["H", "2i", 0.2122, 0.4619, 0.6205], ["H", "2i", 0.3075, 0.2348, 0.3848], ["H", "2i", 0.3121, 0.3295, 0.9019], ["H", "2i", 0.3261, 0.868, 0.2661], ["H", "2i", 0.3251, 0.9833, 0.4665], ["H", "2i", 0.3536, 0.3286, 0.5426], ["H", "2i", 0.363, 0.5312, 0.8912], ["H", "2i", 0.366, 0.6492, 0.676], ["H", "2i", 0.3925, 0.8378, 0.9501], ["H", "2i", 0.3864, 0.8904, 0.6044], ["H", "2i", 0.442, 0.0398, 0.8082], ["O", "2i", 0.3067, 0.6186, 0.1001], ["O", "2i", 0.3623, 0.1176, 0.2153], ["S", "2i", 0.2357, 0.1775, 0.1161], ["F", "2i", 0.1974, 0.1609, 0.6841]], "relaxed_in": "r²SCAN+rVV10", "starting_structure": "a measured one from the Crystallography Open Database"}, "ground_state": {"method": "r²SCAN+rVV10", "program": "our DFT code", "energy_above_hull_meV_per_atom": 199, "magnetic_order": "none"}, "notes_on_the_results": {"notes": ["What a shell has below the lowest energy that is counted, as in the 2s bands of N, O and F, is left out, so its count can be short. That limit may run through a band here, so the marks and centres of H 1s may depend on it.", "The remaining notes are on the crystal's structure and ground state.", "Its volume ends 6% smaller than in the measured structure from which it began. The calculation leaves out thermal and zero-point expansion."]}, "run_times": {"this_property": ["Our DFT code, r²SCAN+rVV10 single point with density of states (78 atoms, 36 k-points, 336-point k-mesh for the density of states): 3.4 min on 16 vCPUs (AMD EPYC)."]}}